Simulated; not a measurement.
{"formula": "NbI3", "space_group": "C2/c", "property": "relaxed structure and formation energy", "method": {"name": "r²SCAN+rVV10", "program": "our DFT code", "known_error": "On crystals of molecules or chains in our tests, it missed measured formation enthalpies by 0.07 eV per atom and volumes by 3% on average. Its competing phases and elements may have used any of our builds. Put on one zero, their energies agreed within 0.13 meV per atom in nine of ten, but about one magnetic run in fifty ended in another state."}, "notes": ["The values with spin–orbit coupling rest on a further run, with no atom moved and the spins started along c. All the others leave it out. In our tests on six compounds, our DFT code and VASP differed by 0.01 eV per atom on average in the coupling's effect on the formation energy.", "The hull is built from a list of measured and predicted phases of these elements, in the same method. Most of those were relaxed by a learned potential and then loosely by DFT, which in a few left the potential's cell as it was.", "In our tests the cohesive energies of 22 transition metals missed by 0.4 eV per atom on average, and a compound carries its elements' errors in proportion.", "A label such as I1 counts that element's sites, in the structure's order.", "The formation energy is relative to bcc Nb and solid I₂.", "Its gap is called direct or indirect in the zone of the magnetic cell, which is twice as large as the crystal's primitive cell and folds its bands.", "Without a U, the gap in r²SCAN+rVV10 of a compound with moments on an open d shell can be several times too narrow.", "r²SCAN+rVV10 can choose the wrong magnetic order, or give one to a crystal that really has none."], "caution": "Some of these results are doubtful; see the notes after them.", "structure": {"cell": {"a": 12.505, "b": 7.192, "c": 6.467, "beta": 90.68}, "sites": [["Nb", "4a", 0, 0, 0], ["I", "4e", 0, 0.3251, 0.25], ["I", "8f", 0.1625, 0.162, 0.7477]], "relaxed_in": "r²SCAN+rVV10", "before_relaxation": {"source": "a calculated one from the Materials Project", "space_group": "C2/m", "cell": {"a": 7.401, "b": 12.846, "c": 6.689, "beta": 90.61}, "sites": [["Nb", "2a", 0, 0, 0], ["Nb", "2c", 0, 0, 0.5], ["I", "4i", 0.3113, 0, 0.2492], ["I", "8j", 0.1564, 0.1547, 0.7483]]}}, "values": {"formation_energy_eV_per_atom": -0.593, "energy_above_hull_meV_per_atom": 39, "cohesive_energy_eV_per_atom": 3.38, "band_gap_eV": 0.34, "gap_is_direct": true, "least_direct_gap_eV": 0.34, "density_g_per_cm3": 5.41, "volume_Å3_per_atom": 36.35, "magnetic_order": "antiferromagnetic", "kind_of_order_is_decided_in_this_method": true, "net_moment_μB_per_formula_unit": 0.0, "formation_energy_with_spin_orbit_eV_per_atom": -0.577, "band_gap_with_spin_orbit_eV": 0.32, "dimensions_of_bonding": 1, "is_polar": false, "nearest_neighbours_Å": {"Nb–I": 2.82}, "neighbours": {"Nb": "6 I (2 at 2.82, 2 at 2.84 and 2 at 2.87 Å) and 2 Nb at 3.23 Å [NbI₆ octahedron]", "I1": "2 Nb at 2.84 Å (69° apart)", "I2": "2 Nb at 2.82 and 2.87 Å (69° apart)"}, "lowest_mixture_of_other_formulas": [{"formula": "Nb3I8", "space_group": "R-3m", "share_of_atoms": 0.688, "formation_energy_eV_per_atom": -0.658, "structure_is_from": "the Materials Project"}, {"formula": "NbI4", "space_group": "Cmc2_1", "share_of_atoms": 0.312, "formation_energy_eV_per_atom": -0.575, "structure_is_from": "the Materials Project"}], "energy_above_that_mixture_meV_per_atom": 39}, "notes_on_the_results": {"notes": ["DFT reaches this structure both by itself and after a learned potential has taken the relaxation's first steps. No distortion of lower symmetry was looked for, except any that an order of spins or orbitals brings, so the crystal may be unstable against one.", "The crystal's relaxation began in space group C2/m with 8 atoms in the primitive cell, and didn't keep that symmetry.", "Through its 6 I, Nb shares faces with 2 Nb.", "The strongest bonds, judged by their lengths, form chains, and the shortest contact between those is I–I at 4.10 Å.", "Another structure of this formula, one from the Materials Project in space group P6_3/mcm, is level with the crystal, and has nearly the same volume.", "Against the structure on which the magnetic orders were first compared, the lowest one's relaxation strains the crystal by up to 3.6%.", "The starting and relaxed structures are both distorted forms of one more symmetric crystal, but about different axes of it. So the two cells' axes are turned against each other, and their lengths and sites can't be compared one by one. The given structure, and any values by direction, are those of one domain of that distortion. A mixture of domains, or warmth, could average the distortion out.", "Spin–orbit coupling changes the gap by at most a third, and on average narrows the direct gaps by under a third of the least one, so the bands are taken not to be inverted by it."]}, "run_times": {"relaxation_and_ground_state": ["Our DFT code, r²SCAN+rVV10 single point, 5 runs (8 atoms): from 15 s (96 k-points, light settings) to 27 s (128 k-points, spin-polarised, light settings) on 4 vCPUs (AMD EPYC), summing to 98 s.", "Our DFT code, r²SCAN+rVV10 single point, 10 runs (spin-polarised, light settings): from 8 s (8 atoms, 96 k-points) to 43 s (16 atoms, 90 k-points) on 16 vCPUs (AMD EPYC), summing to 4.0 min.", "Our DFT code, r²SCAN+rVV10 relaxation, 10 runs (spin-polarised): from 13 s (8 atoms, 60 k-points, 4 steps) to 1.9 min (16 atoms, 72 k-points, 7 steps) on 16 vCPUs (AMD EPYC), summing to 7.2 min.", "Our DFT code, r²SCAN+rVV10 single point with band energies, 5 runs (16 atoms, spin-polarised): from 20 s (24 k-points, bands at 12 k-points) to 83 s (72 k-points, bands at 142 k-points) on 16 vCPUs (AMD EPYC), summing to 3.9 min.", "Our DFT code, r²SCAN+rVV10+SOC single point with band energies, 2 runs (16 atoms, 24 k-points): 6.3 min (bands at 12 k-points) and 73 min (with a search for the band edges over many further k-points) on 16 vCPUs (AMD EPYC).", "Together these used 25 vCPU-hours."]}}